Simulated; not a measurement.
{"formula": "CsReF8", "space_group": "P4/nmm", "property": "band gap", "method": {"name": "HSE06, without phonons or spin–orbit coupling, but for the values that name the coupling", "program": "dft", "known_error": "We have no test on such crystals, and in our tests on other compounds of early transition metals HSE06 was usually wider than the measured gap, mostly an edge of absorption, by 0.4 to 1.0 eV."}, "notes": ["HSE06's band edges were sought on its k-mesh, at points where the ground state's bands lie at or near their edges, and where its own levels pointed to a narrower gap. So a place that symmetry doesn't fix is usually taken from those bands, and is only rough.", "The change that spin–orbit coupling makes to the gap is from HSE06 made self-consistent with it.", "Coordinates of k are in the reciprocal axes of the conventional cell."], "values": {"band_gap_eV": 3.7, "gap_type": "indirect, but nearly direct", "valence_top_at": "near k = (0, 0, 0.26)", "conduction_bottom_at": "Γ", "least_direct_gap_eV": 3.71, "least_direct_gap_at": "Γ", "band_gap_with_spin_orbit_eV": 3.69, "least_direct_gap_with_spin_orbit_eV": 3.7}, "structure": {"origin_choice": 2, "cell": {"a": 7.871, "c": 5.106}, "sites": [["Cs", "2a", 0.75, 0.25, 0], ["Re", "2c", 0.25, 0.25, 0.3856], ["F", "8i", 0.25, 0.0467, 0.583], ["F", "8j", 0.1068, 0.1068, 0.1816]], "relaxed_in": "r²SCAN", "starting_structure": "a calculated one from the Materials Project"}, "ground_state": {"method": "r²SCAN", "program": "dft", "energy_above_hull_meV_per_atom": 0, "band_gap_eV": 2.26, "band_gap_with_spin_orbit_eV": 2.25, "magnetic_order": "none"}, "run_times": {"this_property": ["HSE06 single point with band energies, 2 runs (20 atoms): 18 s (16 k-points, bands at 1 k-point) and 32 s (45 k-points, bands at 6 k-points) on 16 vCPUs (AMD EPYC).", "HSE06+SOC single point with band energies (20 atoms, 16 k-points, bands at 1 k-point): 79 s on 32 vCPUs (AMD EPYC).", "Together these used 55 vCPU-minutes."]}}